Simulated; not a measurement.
{"formula": "VOF3", "space_group": "P2_1/c", "property": "band gap under pressure", "method": {"name": "r²SCAN+rVV10, from cells of slightly less and more volume with the shape and atoms relaxed, at 0 K", "program": "dft", "known_error": "In our tests of r²SCAN on nine mostly stiff crystals without moments, the gap's dE/d ln V was on average 1.0 eV from the measured one and its dE/dP 7 meV per GPa, though a soft crystal's error per GPa can be many times that."}, "notes": ["Its molecules, chains or layers are only weakly bound to one another, so the modulus, and any slope per GPa, is rough.", "The remaining notes are on the crystal's structure and ground state.", "A crystal with this formula and space group has been made, but this one began from another, predicted structure, and needn't have the same arrangement of atoms.", "In our tests on thirteen oxides of pentavalent V, the gap in r²SCAN was from 13% narrower than the measured one to 30% wider, and more often wider."], "caution": "Some of these results are doubtful; see the notes after them.", "structure": {"cell": {"a": 4.445, "b": 4.615, "c": 12.295, "beta": 111.15}, "sites": [["V", "4e", 0.1979, 0.2038, 0.1772], ["O", "4e", 0.4583, 0.5513, 0.694], ["F", "4e", 0.067, 0.0791, 0.2975], ["F", "4e", 0.1521, 0.578, 0.4256], ["F", "4e", 0.2897, 0.0632, 0.584]], "relaxed_in": "r²SCAN+rVV10", "starting_structure": "a calculated one from the Materials Project"}, "values": {"gap_slope_with_pressure_meV_per_GPa": -40.8, "gap_slope_with_log_volume_eV": 0.86, "least_direct_gap_slope_with_log_volume_eV": 1.41, "hydrostatic_bulk_modulus_GPa": 21.0}, "ground_state": {"method": "r²SCAN+rVV10", "program": "dft", "energy_above_hull_meV_per_atom": 33, "band_gap_eV": 3.18, "magnetic_order": "none"}, "notes_on_the_results": {"notes": ["With 2% less and more volume (steps of 0.02 in ln V), and the shape and atoms relaxed, the pressure changes by +0.47 and −0.37 GPa, which is a bulk modulus of 21.0 GPa. Each 1% of volume changes a by 0.28%, b by 0.13% and c by 0.61%, and the angles too.", "The r²SCAN+rVV10 gap changes by −16 meV when squeezed and by +18 meV when stretched, so dE/d ln V is 0.86 eV and dE/dP is −40.8 meV per GPa.", "The least direct gap changes by −27 meV when squeezed and by +29 meV when stretched, so its dE/d ln V is 1.41 eV and its dE/dP is −66.8 meV per GPa.", "A slope of under 1 eV in the volume is within the method's error, so even its sign is unsure.", "The remaining notes are on the crystal's structure and ground state.", "The crystal lies 33 meV per atom above another structure of this formula, one from our own calculations in space group P2_1/c too but with its atoms arranged differently."]}, "run_times": {"this_property": ["r²SCAN+rVV10 relaxation in a fixed cell, 7 runs (20 atoms, 168 k-points): from 12 s (2 steps) to 33 s (6 steps) on 16 vCPUs (AMD EPYC), summing to 2.5 min.", "r²SCAN+rVV10 single point with band energies, 3 runs (20 atoms, 40 k-points): from 7 s to 9 s (both of those: bands at 44 k-points) on 16 vCPUs (AMD EPYC), summing to 24 s.", "Together these used 47 vCPU-minutes."]}}